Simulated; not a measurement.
{"formula": "TaPd5Al2", "space_group": "I4/mmm", "property": "plasma frequency and Fermi velocity", "method": {"name": "r²SCAN", "program": "The DFT code and BoltzTraP2 26.3.1", "known_error": "In our tests on 28 metals, its plasma frequencies missed the measured ones by 13% in the median and were mostly too high, most of all in the magnets Fe and FeSn, at 1.7 and 2.6 times the measured."}, "notes": ["BoltzTraP2 interpolated the bands from 3159 irreducible k-points. The sums over the Fermi surface are at 300 K, without spin–orbit coupling. The plasma frequency is Drude's, unscreened. All electrons are taken to have one mean free path λ, which isn't calculated. Correlations that make electrons heavier are left out.", "These are the figures of the magnetic order that is given, and can change much with that order."], "caution": "The crystal's structure or ground state is in some doubt; see the notes after the results.", "structure": {"cell": {"a": 4.01, "c": 14.615}, "sites": [["Ta", "2a", 0, 0, 0], ["Pd", "2b", 0, 0, 0.5], ["Pd", "8g", 0, 0.5, 0.1322], ["Al", "4e", 0, 0, 0.2538]], "relaxed_in": "r²SCAN", "starting_structure": "a calculated one from the Open Quantum Materials Database"}, "values": {"plasma_frequency_eV": 3.49, "rms_fermi_velocity_1e5_m_per_s": 4.07, "resistivity_times_mean_free_path_1e-16_ohm_m2": 18.6, "lowest_plasma_frequency_eV": 2.31, "highest_plasma_frequency_eV": 3.95, "resistivity_times_mean_free_path_along_best_axis_1e-16_ohm_m2": 13.8, "resistivity_times_mean_free_path_along_worst_axis_1e-16_ohm_m2": 60.8, "spin_polarisation_of_current_percent": 3}, "ground_state": {"method": "r²SCAN", "program": "dft", "energy_above_hull_meV_per_atom": 70, "magnetic_order": "ferromagnetic", "kind_of_order_is_decided_in_this_method": false}, "notes_on_the_results": {"notes": ["The plasma frequency is 3.95 eV in the ab plane and 2.31 along c, with a root mean square of 3.49.", "The resistivity times λ is 13.8 × 10⁻¹⁶ Ω m² in the ab plane and 60.8 along c, with a harmonic mean of 18.6.", "The mean plasma frequency is 2.51 eV for the majority spin and 2.43 eV for the minority spin, which add in squares. In these sums the two spins have 0.25 and 0.17 states per eV and atom, with root-mean-square velocities of 3.77 and 4.47 × 10⁵ m/s. With one relaxation time, the current's spin polarisation is 3%, in favour of the majority spin.", "The remaining notes are on the crystal's structure and ground state.", "The magnetic order is undecided, since the lowest states are too close to rank with confidence. DFT often gives a metal weak moments that the real one lacks, so this one's may not be real."]}, "run_times": {"this_property": ["r²SCAN single point with band energies, 14 runs (8 atoms, 800 k-points, spin-polarised): from 14 s (bands at 161 k-points) to 29 s (bands at 631 k-points) on 16 vCPUs (AMD EPYC), summing to 4.8 min.", "BoltzTraP2, band interpolation and Boltzmann transport, 5 runs (8 atoms, 10 bands): from 7 s (87 irreducible k-points) to 78 s (3,159 irreducible k-points) on 4 vCPUs, summing to 2.2 min.", "Together these used 85 vCPU-minutes."]}}